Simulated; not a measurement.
{"formula": "Eu2InNbO6", "space_group": "P2_1/c", "property": "orbital make-up of the electronic states", "method": {"name": "r²SCAN, with Löwdin's projections of the states", "program": "our DFT code", "known_error": "In our tests on 61 crystals, our DFT code and VASP agreed within 0.05 eV on a centre and 1 point on a share nine times in ten, but another choice of orbitals often changes a share by 10 to 60% of itself, and typically moves a centre by 0.1 eV, or by 0.3 for an early metal's d and 0.7 for a metal's p."}, "notes": ["Our DFT code projects the states on free atoms' orbitals, made orthogonal by Löwdin's method, and our own script averages over energy, so counts and shares are approximate.", "A shell's centre is the mean energy of the middle 80% of its filled states, over all its element's atoms, and its marks are the means around their 10% and 90% points. Its count includes its share of the bonds, so a formally empty shell has one too.", "What a shell has below the lowest energy that is counted, as in the 2s bands of N, O and F, is left out, so its count can be short.", "Energies are from the valence-band top, and states are counted down to −12 eV, or −17 for In 5s. A shell may have gaps between its marks, so its centre is a mean and needn't be a level. Weight in a distant band can pull a mark far out, and the centre too.", "The shares of the highest filled and the lowest empty state are means over any states that are degenerate with them. Those within 0.3 eV can differ, since a flatter band nearby can outweigh that state.", "The rest of the states lies in shells that aren't named, such as most elements' outer s, or in no orbital, as between the atoms. Most metals' empty p shells aren't projected on, so their neighbours' counts and shares take in part of that weight.", "The d shell of Eu is wide enough to take in part of the neighbours' states, so its weight in the filled states can be too high.", "These states are calculated without spin–orbit coupling, which would split Eu 4f and In 5p.", "The remaining notes are on the crystal's structure and ground state.", "r²SCAN can make the volume of a compound of divalent Eu 5% too small.", "r²SCAN puts europium's filled 4f states too high, so the real gap may be much wider than r²SCAN's.", "r²SCAN can choose the wrong magnetic order, or give one to a crystal that really has none."], "caution": "The crystal's structure or ground state is in some doubt; see the notes after the results.", "structure": {"cell": {"a": 5.675, "b": 5.792, "c": 9.866, "beta": 125.07}, "sites": [["Eu", "4e", 0.2613, 0.046, 0.7493], ["In", "2a", 0, 0, 0], ["Nb", "2d", 0.5, 0, 0.5], ["O", "4e", 0.1722, 0.0241, 0.2595], ["O", "4e", 0.2613, 0.7003, 0.044], ["O", "4e", 0.3504, 0.2193, 0.0485]], "relaxed_in": "r²SCAN", "starting_structure": "a guess, made by putting other elements into another crystal's structure, and relaxing or resizing it with learned potentials"}, "values": {"filled_shells": {"Eu 5d": {"electrons_per_atom": 0.9, "centre_eV": -5.84, "lower_mark_eV": -7.9, "upper_mark_eV": -4.0}, "Eu 4f": {"electrons_per_atom": 6.8, "centre_eV": -0.17, "lower_mark_eV": -0.3, "upper_mark_eV": -0.1}, "In 5s": {"electrons_per_atom": 0.5, "centre_eV": -8.67, "lower_mark_eV": -9.2, "upper_mark_eV": -6.0}, "In 5p": {"electrons_per_atom": 0.7, "centre_eV": -6.82, "lower_mark_eV": -7.7, "upper_mark_eV": -4.9}, "Nb 4d": {"electrons_per_atom": 2.6, "centre_eV": -6.71, "lower_mark_eV": -8.0, "upper_mark_eV": -3.0}, "O 2p": {"electrons_per_atom": 4.9, "centre_eV": -5.46, "lower_mark_eV": -7.5, "upper_mark_eV": -4.2}}, "shares_within_0.3_eV_of_the_valence_band_top_percent": {"Eu 4f": 97, "Nb 4d": 1, "O 2p": 1}, "shares_within_0.3_eV_of_the_conduction_band_bottom_percent": {"Nb 4d": 56, "O 2p": 16, "Eu 4f": 13, "Eu 5d": 5, "In 5s": 4, "In 5p": 1, "the rest": 4}, "shares_of_the_highest_filled_state_percent": {"Eu 4f": 96, "O 2p": 3, "Eu 5d": 1}, "shares_of_the_lowest_empty_state_percent": {"Nb 4d": 48, "Eu 4f": 18, "In 5s": 16, "O 2p": 11, "Eu 5d": 1, "the rest": 6}, "other_spins_edge_below_the_valence_band_top_eV": 3.89, "other_spins_edge_above_the_conduction_band_bottom_eV": 0.1, "top_and_bottom_have_opposite_spins": false}, "ground_state": {"method": "r²SCAN", "program": "our DFT code", "energy_above_hull_meV_per_atom": 9, "magnetic_order": "ferromagnetic"}, "notes_on_the_results": {"notes": ["The remaining notes are on the crystal's structure and ground state.", "Going by its formulas, the lowest mixture of competing phases holds more trivalent Eu than the crystal does. r²SCAN binds that ion too weakly, and so puts the crystal too low against that mixture."]}, "run_times": {"this_property": ["Our DFT code, r²SCAN single point with density of states (20 atoms, 100 k-points, 700-point k-mesh for the density of states, spin-polarised): 2.0 min on 16 vCPUs (Intel Xeon)."]}}